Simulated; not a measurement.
{"formula": "Rb3AuF7", "space_group": "P4/mbm", "property": "magnetic ground state among collinear orders", "method": {"name": "r²SCAN", "program": "dft", "known_error": "On insulators without a U in our tests, it told rightly whether a magnet has a net moment or is an antiferromagnet in 124 of 135, missed measured ordered moments by 0.4 μB on average, and gave an order to 9 of 22 that really have none. Its competing phases and elements may have used any of our builds. Put on one zero, their energies agreed within 0.13 meV per atom in nine of ten, but about one magnetic run in fifty ended in another state."}, "notes": ["The moments are spins alone, and a site's is that within a sphere whose radius is about 0.4 of its atom's shortest bond.", "A label such as F3 counts that element's sites, in the structure's order.", "The values with spin–orbit coupling rest on a further run, with no atom moved and the spins started along c. All the others leave it out."], "caution": "Some of these results are doubtful; see the notes after them.", "values": {"magnetic_order": "antiferromagnetic", "kind_of_order_is_decided_in_this_method": true, "net_moment_μB_per_formula_unit": 0.0, "site_moments_μB": {"Au": [0.42, -0.42], "F3": [0.13, -0.13]}, "with_spin_orbit": {"sizes_of_spin_moments_μB": {"Au": 0.41}}, "without_it_on_the_same_k_points": {"sizes_of_spin_moments_μB": {"Au": 0.42}}, "list_of_orders": [{"order": "the ground state's order (spins opposed in all of the Au–Au pairs at 5.70 Å and all at 6.21 Å)", "energy_meV_per_magnetic_atom": -1.2}, {"order": "spins opposed in half of the Au–Au pairs at 5.70 Å and all at 6.21 Å", "energy_meV_per_magnetic_atom": -1.1}, {"order": "spins opposed in none of the Au–Au pairs at 5.70 Å and all at 6.21 Å", "energy_meV_per_magnetic_atom": -1.0}, {"order": "spins opposed in all of the Au–Au pairs at 5.70 Å and none at 6.21 Å", "energy_meV_per_magnetic_atom": -0.1}, {"order": "parallel spins", "energy_meV_per_magnetic_atom": 0}]}, "structure": {"cell": {"a": 8.059, "c": 6.205}, "sites": [["Rb", "2a", 0, 0, 0], ["Rb", "4h", 0.1831, 0.6831, 0.5], ["Au", "2d", 0, 0.5, 0], ["F", "2b", 0, 0, 0.5], ["F", "4g", 0.168, 0.668, 0], ["F", "8k", 0.3783, 0.8783, 0.2424]], "relaxed_in": "r²SCAN", "starting_structure": "a calculated one from the Alexandria database"}, "ground_state": {"method": "r²SCAN", "program": "dft", "energy_above_hull_meV_per_atom": 23}, "notes_on_the_results": {"notes": ["By their coarse meshes of k-points, the list's energies can be several meV off.", "Spins are opposed in all of the Au–Au pairs at 5.70 Å and in all at 6.21 Å.", "This is the lowest state found from seven collinear starts. The list's distances and energies, per Au, are from rougher runs with fewer k-points, on the structure relaxed from parallel spins. With the full k-points, and relaxed only where that promised a gain, this state lies 1.2 meV per Au below parallel spins. Relaxing this order promised next to no gain, so its structure is the one to which the parallel start relaxed. The list leaves out further states, from 0.0 up.", "Without a U, the gap in r²SCAN of a compound with moments on an open d shell can be several times too narrow."]}}